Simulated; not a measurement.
{"material": "amorphous Hf₇₇Si₁₅Zr₈ oxynitride with 22% N", "nominal_atomic_percent": {"Hf": 27.48, "N": 14.15, "O": 50.16, "Si": 5.35, "Zr": 2.86}, "how_its_cells_were_made": "The learned potential PET-MAD-S 1.6 cooled 6 melts of about 99 atoms (starting temperature 4300 to 4500 K) at 95 to 98 K/ps, with its pressure corrected to DFT's, to 45% of their starting temperature, and then to 300 K in a few ps. VASP, in r²SCAN+rVV10 without spin, then relaxed each glass's atoms and volume at 0 K. Springs kept the hot anions from pairing. So fast a quench leaves more disorder than a real glass has, and the composition may really crystallise or unmix.", "cell": "Number 3 of 6. One cell's values scatter about the glass's.", "atoms_in_the_cell": {"Hf": 28, "N": 14, "O": 51, "Si": 6, "Zr": 2}, "structure": {"method": "A learned potential's quench, last relaxed in r²SCAN+rVV10 by our DFT code.", "cubic_cell_side_angstrom": 10.87, "positions_angstrom": {"Hf": [[1.18, 7.49, 1.54], [10.6, 10.41, 2.5], [7.75, 3.24, 3.62], [4.55, 6.86, 6.85], [4.69, 9.75, 8.29], [9.05, 5.35, 9.51], [7.26, 4.92, 6.89], [8.26, 8.22, 1.51], [3.39, 0.68, 3.68], [3.64, 4.17, 8.31], [10.33, 1.78, 5.48], [4.11, 1.72, 10.58], [0.39, 4.78, 6.97], [10.01, 1.6, 8.72], [2.0, 7.07, 9.22], [1.95, 1.36, 7.36], [6.69, 2.67, 9.1], [6.89, 1.02, 6.16], [4.43, 3.16, 5.26], [3.92, 9.11, 0.81], [4.36, 3.96, 2.16], [7.11, 10.59, 9.93], [6.13, 0.52, 1.78], [1.27, 3.98, 3.29], [6.45, 6.1, 3.61], [5.76, 5.88, 10.59], [0.86, 4.19, 10.6], [0.21, 9.64, 10.25]], "N": [[4.73, 6.9, 4.57], [6.89, 8.12, 3.5], [2.0, 8.68, 0.0], [1.28, 3.04, 1.44], [7.11, 4.62, 9.28], [5.0, 1.24, 5.15], [10.74, 0.47, 0.64], [7.33, 9.95, 0.97], [2.93, 5.16, 3.14], [7.76, 6.98, 10.62], [4.8, 10.5, 10.35], [4.65, 10.19, 2.65], [5.71, 3.89, 3.71], [10.29, 8.5, 1.02]], "O": [[3.48, 8.09, 8.22], [9.2, 4.63, 7.46], [2.98, 2.75, 3.87], [7.04, 10.29, 4.85], [6.3, 0.33, 7.94], [8.63, 8.49, 5.78], [8.94, 9.41, 9.5], [8.86, 7.11, 8.29], [9.95, 5.29, 0.52], [2.18, 7.26, 4.81], [3.4, 0.2, 7.85], [8.4, 6.26, 2.46], [4.72, 2.51, 8.8], [5.7, 5.61, 1.77], [0.31, 3.71, 5.06], [2.38, 0.89, 0.02], [4.92, 4.71, 6.62], [1.69, 0.54, 2.51], [9.45, 3.87, 2.74], [9.21, 0.86, 6.95], [0.28, 5.81, 2.67], [6.43, 6.68, 7.17], [2.9, 3.05, 6.72], [2.34, 5.66, 7.5], [1.79, 6.0, 0.15], [4.4, 5.88, 9.02], [6.75, 2.9, 7.08], [8.28, 2.31, 5.2], [6.24, 1.6, 10.86], [4.91, 7.63, 0.15], [7.4, 1.61, 2.7], [10.06, 3.35, 9.8], [5.07, 8.87, 6.43], [0.31, 5.55, 8.95], [1.36, 0.97, 5.57], [0.95, 8.89, 3.22], [10.16, 1.01, 3.71], [4.62, 3.95, 0.12], [6.6, 8.8, 8.92], [4.33, 1.85, 1.82], [7.65, 5.12, 4.93], [3.02, 9.75, 4.67], [9.08, 9.33, 3.27], [0.62, 0.31, 8.72], [0.53, 8.27, 8.64], [0.66, 9.19, 5.85], [10.75, 6.43, 6.09], [2.2, 3.26, 9.42], [3.13, 7.72, 2.4], [0.24, 2.66, 7.38], [8.2, 1.37, 9.45]], "Si": [[9.67, 5.33, 2.11], [7.98, 8.03, 9.3], [3.27, 6.69, 3.7], [1.69, 8.81, 4.69], [8.0, 9.03, 4.42], [1.26, 1.35, 1.1]], "Zr": [[10.23, 8.08, 6.88], [5.19, 9.08, 4.41]]}}, "density": {"method": "The volume that VASP's r²SCAN+rVV10 gave after the learned potential's quench.", "known_error": "It was 4% from the measured density (root mean square) in 45 oxide glasses and dense films.", "g_per_cm3": 8.22}, "thermal_conductivity": {"method": "Calculated by the harmonic theory of Allen and Feldman, in r²SCAN+rVV10 without spin, by our plane-wave PAW DFT code. That relaxed the cell's atoms again at its volume, to 0.003 eV/Å, and found its force constants by perturbation theory, at 500 eV and Γ. They were interpolated to 4×4×4 wavevectors, with the long-ranged forces of the Born charges. A mode's diffusivity sums its couplings to the others by the heat flux, and we gave that sum's delta function a Gaussian's standard deviation of 1.2 meV, which is four spacings of the lower half of the modes. The modes have Bose–Einstein statistics, and the structure is frozen at every temperature. Anharmonicity, the long free paths of sound waves, any electrons' heat and a film's interfaces are left out.", "known_error": "It usually reads low, and it failed its check on films. For about 55 bulk oxide glasses at room temperature, it gave a median 0.8 of the measured value, and 0.65 to 1.1 for eight in ten. About a quarter of those were measured as diffusivities, which we multiplied by our own heat capacities. For 19 oxide and nitride films the median was 0.8 too, but that range was 0.5 to 1.6, and it predicted the changes between one laboratory's films no better than assuming none. In–Zn and In–Ga–Zn oxides read 0.45 to 0.75, and no oxide of Hf or Zr could be checked. Other temperatures are nearly unchecked, and the cold values can be much lower still, as Si₃N₄'s was at 100 K.", "at_300_k_w_per_m_k": 0.719, "along_x_y_and_z_at_300_k_w_per_m_k": [0.706, 0.748, 0.705], "by_temperature_w_per_m_k": {"100 K": 0.378, "150 K": 0.504, "200 K": 0.599, "250 K": 0.668, "300 K": 0.719, "400 K": 0.785, "500 K": 0.822, "600 K": 0.845}}, "dielectric_response": {"method": "Perturbation theory in r²SCAN+rVV10 by our DFT code, on a shifted 2×2×2 mesh, with the ions' part from the harmonic modes at Γ. One soft mode can dominate that part in a cell.", "known_error": "These weren't themselves checked against measurements. In 356 oxide cells both constants were a median 2% above those of a method in VASP, whose static constant erred by about 25% against measured oxides. That one was 1.6 to 1.8 times too high for five of nine films with much La or Zr, and only 0.4 to 0.6 of the four highest measured constants, those of Nb₂O₅, SrTa₂O₆, LaLuO₃ and a bismuth borate.", "electronic_dielectric_constant": 4.58, "static_dielectric_constant": 19.2, "mean_born_charges_e": {"Hf": 4.86, "N": -2.98, "O": -2.46, "Si": 3.48, "Zr": 5.04}}, "run_times": ["r²SCAN+rVV10 relaxation, perturbation theory with a field and Allen–Feldman sums in our DFT code (101 atoms): 822 s on 16 vCPUs (AMD EPYC)."]}